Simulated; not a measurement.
{"formula": "Y3Rh2Pd", "space_group": "P4/mmm", "property": "relaxed structure and formation energy", "method": {"name": "r²SCAN", "program": "dft", "known_error": "On alloys and other crystals with few anions or none in our tests, it missed measured formation enthalpies by 0.05 eV per atom and volumes by 1.5% on average. Its competing phases and elements may have used any of our builds. Put on one zero, their energies agreed within 0.13 meV per atom in nine of ten, but about one magnetic run in fifty ended in another state."}, "notes": ["A learned potential took the relaxation's first steps, and DFT finished it. No distortion of lower symmetry was looked for, except any that an order of spins or orbitals brings, so the crystal may be unstable against one.", "The hull is built from a list of measured and predicted phases of these elements, in the same method. Most of those were relaxed by a learned potential and then loosely by DFT, which in a few left the potential's cell as it was.", "In our tests the cohesive energies of 22 transition metals missed by 0.4 eV per atom on average, and a compound carries its elements' errors in proportion.", "The states at the Fermi level are averaged over about 0.1 eV.", "A label such as Y1 counts that element's sites, in the structure's order.", "The formation energy is relative to hcp Y (ferromagnetic in r²SCAN, unlike the real metal; the moments lower that metal by about 40 meV per Y atom), fcc Rh and fcc Pd (ferromagnetic in r²SCAN, unlike the real metal; the moments lower that metal by about 10 meV per Pd atom).", "Our list of phases has no other structure of this formula, so none was compared."], "values": {"formation_energy_eV_per_atom": -0.88, "energy_above_hull_meV_per_atom": 9, "cohesive_energy_eV_per_atom": 5.44, "band_gap_eV": 0.0, "states_at_fermi_level_per_eV_per_atom": 0.55, "unenhanced_sommerfeld_coefficient_mJ_per_K2_per_mol_of_atoms": 1.3, "density_g_per_cm3": 7.85, "volume_Å3_per_atom": 20.42, "magnetic_order": "none", "dimensions_of_bonding": 3, "is_polar": false, "nearest_neighbours_Å": {"Y–Rh": 2.95, "Y–Pd": 3.02}, "neighbours": {"Y1": "8 Rh at 2.98 Å and 6 Y (4 at 3.42 and 2 at 3.43 Å)", "Y2": "4 Rh at 2.95 Å, 4 Pd at 3.02 Å and 6 Y (4 at 3.42, 1 at 3.43 and 1 at 3.62 Å)", "Rh": "8 Y (4 at 2.95 and 4 at 2.98 Å), 5 Rh (4 at 3.42 and 1 at 3.48 Å) and 1 Pd at 3.50 Å", "Pd": "8 Y at 3.02 Å, 4 Pd at 3.42 Å and 2 Rh at 3.50 Å"}, "lowest_mixture_of_other_formulas": [{"formula": "YRh", "space_group": "Pm-3m", "share_of_atoms": 0.667, "formation_energy_eV_per_atom": -0.874, "structure_is_from": "the Materials Project"}, {"formula": "YPd", "space_group": "Cmcm", "share_of_atoms": 0.333, "formation_energy_eV_per_atom": -0.921, "structure_is_from": "the Materials Project"}], "energy_above_that_mixture_meV_per_atom": 9}, "structure": {"cell": {"a": 3.42, "c": 10.473}, "sites": [["Y", "1a", 0, 0, 0], ["Y", "2g", 0, 0, 0.3273], ["Rh", "2h", 0.5, 0.5, 0.1659], ["Pd", "1d", 0.5, 0.5, 0.5]], "relaxed_in": "r²SCAN", "before_relaxation": {"source": "a calculated one from the Alexandria database", "space_group": "P4/mmm", "cell": {"a": 3.479, "c": 10.31}, "sites": [["Y", "1a", 0, 0, 0], ["Y", "2g", 0, 0, 0.3265], ["Rh", "2h", 0.5, 0.5, 0.1667], ["Pd", "1d", 0.5, 0.5, 0.5]]}}, "notes_on_the_results": {"notes": ["The relaxed crystal is itself among the listed phases, one from Alexandria.", "No lower state came from starting with parallel or opposed spins."]}, "run_times": {"relaxation_and_ground_state": ["The learned potential PET-MAD, first guess at the structure, which DFT may not use (6 atoms): 15 s on 4 vCPUs (AMD EPYC).", "r²SCAN single point, 11 runs: from 6 s (6 atoms, 256 k-points, light settings) to 28 s (12 atoms, 128 k-points, spin-polarised, light settings) on 4 vCPUs (AMD EPYC), summing to 2.6 min.", "r²SCAN relaxation (6 atoms, 324 k-points, 4 steps): 13 s on 4 vCPUs (AMD EPYC).", "r²SCAN relaxation (6 atoms, 726 k-points, 5 steps): 8 s on 16 vCPUs (AMD EPYC).", "r²SCAN single point with band energies (6 atoms, 384 k-points, bands at 196 k-points): 12 s on 4 vCPUs (AMD EPYC).", "Together these used 15 vCPU-minutes."]}}